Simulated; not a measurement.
{"reaction": "[Pb(H₂O)₆]²⁺ + H₃SiO₄⁻ ⇌ [Pb(H₃SiO₄)(H₂O)₃]⁺ + 3 H₂O", "what": "Binding of H₃SiO₄⁻, to give Pb(II) with 1 × silicate, at a net charge of +1", "ligand": {"name": "silicate", "as_a_neutral_molecule": "H₄SiO₄", "SMILES_without_its_movable_protons,_and_with_its_donors_numbered": "[O-:1][Si]([O-:2])([O-:3])[O-:4]"}, "about": "An equilibrium in water at 25 °C and infinite dilution, of the sort that decides what wet etches, cleans and polishes dissolve and keep in solution. A complex here has one central atom, and is given in its lowest form found, with whatever number of bound waters that has. Ions and ligands are crossed to fill series, so many of these species would really precipitate, polymerise or react further, or form too slowly to be seen, and none of that is considered.", "series": ["Binding of H₃SiO₄⁻, to give M(II) with 1 × silicate, at a net charge of +1", "Binding of L, with a charge of −1, to give Pb(II) with 1 × L, at a net charge of +1", "Binding of H₃SiO₄⁻, to give Pb(II) with n × silicate, at a net charge of +2 − n"], "method": {"solvent": "There are two models of the water, both inside a continuum. The fuller one gives each solute 12 explicit outer waters, beyond any that are bound to its centre. The other has no outer waters. The continuum has no hydrogen bonds, and hydrates small or highly charged ions too weakly, so without outer waters a reaction that neutralises charge is often too favourable by many powers of ten.", "structures": "The learned potential OrbMol-v2, with a cheap continuum and corrections from DFT, searched the number of bound waters, the donors, the protons' places, the shape and the conformation. The lowest forms were then relaxed in B3LYP-D4 by PySCF, in C-PCM water with SMD's radii, with def2-SVP on H to F, def2-TZVP on heavier atoms (less the main groups' f functions), and diffuse functions on N, chalcogens and halogens. They were ranked by their free energy in ωB97M-V, the main method, less 8 kJ/mol for each bound water, which is our estimate of its gain from outer waters. The lowest was given outer waters, as were any close second and any likely form with one or two more bound waters, which may last only among outer ones. The lowest of those was then taken, by that method and the potential's vibrations, or by DFT's own where those were in doubt. It's used in every method. The model with no outer waters uses the form from which that cluster was begun, which needn't be its own lowest. Except under its clusters, a species is described below as it is with no outer waters.", "outer_waters": "The learned potential searched about 250 arrangements of the outer waters on that form, and B3LYP-D4 relaxed the whole of the likeliest cluster in which the solute keeps its protons and ligands. Its vibrations are from one-sided differences of DFT's forces, less the potential's estimate of their anharmonic error. A solute X has the chemical potential of X(H₂O)₁₂, less that of (H₂O)₁₂ at a twelfth of the liquid's concentration. One minimum so stands for the liquid's many arrangements. Bound waters may come off as it relaxes, which leaves more than 12 outer ones, and those further ones are subtracted at water's own chemical potential. The solute's conformation isn't searched again among the waters, so it may keep an inner hydrogen bond that they would really open. A free ligand, or an ion with only water's ligands, usually has the mean of two or three independent searches. Any CCSD(T) value with outer waters is ωB97M-V's, plus what CCSD(T) changes in the reaction without them, in which each proton is for this counted as H₃O⁺ less H₂O. There is none if a species has another form among the waters.", "free_energies": "All methods share the terms for nuclear motion: a rigid rotor with B3LYP-D4's unscaled harmonic vibrations, from differences of its forces, with Grimme's free-rotor entropy for modes under about 100 cm⁻¹. Small imaginary wavenumbers, which waters' nearly free turns often give, count as real. The terms include the spin's multiplicity and the symmetry number, which for a complex and its clusters is that of its donors on the nearest ideal polyhedron, halved if it's chiral and its ligand isn't. A linear complex has the whole molecule's, if that is larger. Other forms, conformers and orbital degeneracy aren't counted. Solutes are at 1 mol/L, and water is the pure liquid.", "energies": "Final energies are single points by PySCF, in the def2-TZVPD basis with density fitting, in SMD's continuum of water at 25 °C, with SMD18's radii for Br and I and at least 2 Å for each metal. Elements past Kr have def2's scalar-relativistic core potentials, and there is no other relativity, no spin–orbit coupling and no counterpoise correction. The second continuum is C-PCM, with 1.2 times the van der Waals radii (1.32 Å for H, and at least 2.4 Å for metals) and no surface tensions. The values in a vacuum are on the same structures. There most ions with two or more negative charges don't bind their last electrons, which only the basis holds in. CCSD(T) is a composite estimate of its basis limit in a vacuum, with ωB97M-V's solvation energy added: Hartree–Fock in quadruple zeta, MP2's correlation extrapolated from triple and quadruple zeta (both by PySCF), and Psi4's DLPNO-CCSD(T) less its local MP2 in triple zeta, with its normal cut-offs, but for a tight one on pairs and looser ones on triples. The bases are jun-cc-pV(n+d)Z for H, B to F and Al to Cl, cc-pwCVnZ for the d block, and aug-cc-pwCVnZ less its highest diffuse shell for the heavier p block, with core potentials from Cu on. The d block's outer cores and the heavier p block's d shells are correlated, and other cores are frozen. On 14 small reactions of ours, the local approximation was 0.014 eV (0.6% of their mean size) from canonical CCSD(T) on average, and at most 0.04 eV (3%), and bound every complex a little too weakly.", "water": "With outer waters, a water molecule's chemical potential is the step from (H₂O)₁₂ to (H₂O)₁₃, by the means of about 16 searches of each. Without them, it's that of one molecule in the continuum, at 55.34 mol/L.", "properties": "Charges, spins and Wiberg's bond orders are of ωB97M-V's orbitals in SMD, in intrinsic atomic orbitals that are built on the free atoms' Hartree–Fock orbitals. The frontier levels are that calculation's too, where the lowest empty one is often a diffuse state, and the dipole is about the centre of mass.", "tests": "Of 464 species that were searched again with twice the starts, 13 came out over 14 kJ/mol lower with outer waters, which is 2.5 powers of ten in a constant, and 13 as much higher. The largest fall was 25 kJ/mol. Of 925 searches of outer waters on ions that had several, 1 ended over 25 kJ/mol above their middle one, or the lower of two. Such a stray is left out, but wouldn't be noticed in a complex with a ligand, which nearly always has only one. In 189 reactions with no outer waters, ωB97M-V/def2-QZVPPD was 2.9 kJ/mol from the main method on average (4.2% of their free energies' mean size). In 189 reactions with no outer waters, ωB97M-V by Psi4 was 0.9 kJ/mol from the main method on average (1.3% of their free energies' mean size).", "runs": "The runs below include those on rival forms, whose warnings needn't apply to the forms that are used."}, "results": [{"model": "with 12 outer waters", "equation": "[Pb(H₂O)₆]²⁺ + H₃SiO₄⁻ ⇌ [Pb(H₃SiO₄)(H₂O)₃]⁺ + 3 H₂O", "known_error": "Against 553 binding constants that were measured, or follow from measured constants, ωB97M-V's values with 12 outer waters were 2.5 powers of ten off on average (50% of their mean size), with a mean error of +1.8. The other methods' average misses were: PBE0-D3(BJ) 3.3, r²SCAN-D4 2.9, CCSD(T) 2.5 (on 131). Between like-charged cases that differ only in the ion or the ligand, the 2741 changes were off by 67% of their measured mean size, and 92% of the 1754 of a power of ten or more had the right sign. Within one oxidation state, the 2708 changes were off by 67% of their measured mean size, and 92% of the 1736 of a power of ten or more had the right sign. The check of ωB97M-V, whose marks were 2 powers of ten, 50% and 85%, was missed. For the 270 with a ligand that we class, like this one, as binding by one donor, the mean error was +0.3, with a standard deviation of 1.9. For the 137 with this case's charges, the mean error was +1.3, with a standard deviation of 2.0. For the 24 with this ion, the mean error was +0.6, with a standard deviation of 2.6. For the 5 with this ligand, the mean error was −0.6, with a standard deviation of 1.7.", "scatter": "Independent searches of one solute's outer waters scatter by about 6 kJ/mol, which here is a standard deviation of about 1.4 in the value.", "log₁₀ K of binding": {"ωB97M-V": 4.3, "PBE0-D3(BJ)": 4.8, "r²SCAN-D4": 3.9}, "agreement": "The 3 methods agree in sign, and span 0.9, or 21% of ωB97M-V's value. They share the structures and the model of the water, whose errors aren't in that spread."}, {"model": "with no outer waters", "equation": "[Pb(H₂O)₆]²⁺ + H₃SiO₄⁻ ⇌ [Pb(H₃SiO₄)(H₂O)₃]⁺ + 3 H₂O", "known_error": "Against 553 binding constants that were measured, or follow from measured constants, ωB97M-V's values with no outer waters were 9.3 powers of ten off on average (185% of their mean size), with a mean error of +9.3. The other methods' average misses were: PBE0-D3(BJ) 10.0, r²SCAN-D4 10.1, LC-ωPBE-D3(BJ) 10.4, CCSD(T) 9.1 (on 188). Between like-charged cases that differ only in the ion or the ligand, the 2741 changes were off by 121% of their measured mean size, and 93% of the 1754 of a power of ten or more had the right sign. Within one oxidation state, the 2708 changes were off by 120% of their measured mean size, and 93% of the 1736 of a power of ten or more had the right sign. The check of ωB97M-V, whose marks were 2 powers of ten, 50% and 85%, was missed. For the 270 with a ligand that we class, like this one, as binding by one donor, the mean error was +6.9, with a standard deviation of 5.1. For the 137 with this case's charges, the mean error was +7.7, with a standard deviation of 4.2. For the 24 with this ion, the mean error was +7.2, with a standard deviation of 5.2. For the 5 with this ligand, the mean error was +8.7, with a standard deviation of 4.0.", "log₁₀ K of binding": {"ωB97M-V": 12.2, "PBE0-D3(BJ)": 13.4, "r²SCAN-D4": 12.4, "LC-ωPBE-D3(BJ)": 13.8, "CCSD(T)": 13.7}, "agreement": "The 5 methods agree in sign, and span 1.6, or 13% of ωB97M-V's value. They share the structures and the model of the water, whose errors aren't in that spread.", "in_another_continuum": {"ωB97M-V in C-PCM": 18.1}}], "free_energy's_parts_kJ_per_mol": {"ωB97M-V energy in a vacuum": -855.0, "ωB97M-V SMD solvation": 805.0, "B3LYP-D4 nuclear motion, with spin and symmetry": -19.9, "total with no outer waters": -69.9, "ωB97M-V change to the model with outer waters": 45.3, "total with 12 outer waters": -24.6}, "species": [{"species": "[Pb(H₂O)₆]²⁺", "spin": "singlet", "coordination_number": 6, "shape": "distorted pentagonal pyramidal", "bonds_to_the_centre": [{"donor": "H₂O", "B3LYP-D4_lengths_Å": [2.496, 2.624, 2.641, 2.651, 2.682, 2.748], "ωB97M-V_bond_orders": [0.26, 0.2, 0.2, 0.19, 0.18, 0.15]}], "ωB97M-V_charges_e": {"Pb": 1.35, "H₂O, on average": 0.11}, "most_positive_proton": {"on": "O", "ωB97M-V_charge_e": 0.43, "B3LYP-D4_bond_length_Å": 0.972}, "ωB97M-V_levels_eV": {"highest filled": -10.929, "lowest empty": 0.47}, "ωB97M-V_dipole_D": 7.43, "ωB97M-V_SMD_solvation_energy_kJ_per_mol": -942.1, "CCSD_T1_diagnostic": 0.0107, "B3LYP-D4_zero_point_energy_kJ_per_mol": 370.8, "symmetry_number": 5, "searched": {"relaxations by the learned potential": 264, "constitutions ranked by DFT": 13, "forms that DFT began to relax": 8}, "other_forms": [{"form": "[Pb(H₂O)₅]²⁺", "spin": "singlet", "shape": "square pyramidal", "donors": {"H₂O": 5}, "free_energy_above_it_with_no_outer_waters_kJ_per_mol": {"ωB97M-V": -4.6, "PBE0-D3(BJ)": -6.3, "r²SCAN-D4": -2.1, "LC-ωPBE-D3(BJ)": -7.9}}, {"form": "[Pb(H₂O)₄]²⁺", "spin": "singlet", "shape": "seesaw", "donors": {"H₂O": 4}, "free_energy_above_it_with_no_outer_waters_kJ_per_mol": {"ωB97M-V": -4.3, "PBE0-D3(BJ)": -5.6, "r²SCAN-D4": 0.9, "LC-ωPBE-D3(BJ)": -10.1}}, {"form": "[Pb(H₂O)₃]²⁺", "spin": "singlet", "shape": "trigonal pyramidal", "donors": {"H₂O": 3}, "free_energy_above_it_with_no_outer_waters_kJ_per_mol": {"ωB97M-V": -1.7, "PBE0-D3(BJ)": -2.8, "r²SCAN-D4": 7.3, "LC-ωPBE-D3(BJ)": -9.8}}], "forms_compared_with_outer_waters": {"about": "Each is from its own search, and as DFT left it. Their free energies are by ωB97M-V and the learned potential's vibrations, and are unsure by about 10 kJ/mol. ", "forms": [{"form": "[Pb(H₂O)₆]²⁺", "spin": "singlet", "shape": "pentagonal pyramidal", "donors": {"H₂O": 6}, "free_energy_kJ_per_mol": 0}, {"form": "[Pb(H₂O)₅]²⁺", "spin": "singlet", "shape": "square pyramidal", "donors": {"H₂O": 5}, "free_energy_kJ_per_mol": 2}, {"form": "[Pb(H₂O)₇]²⁺", "spin": "singlet", "shape": "pentagonal bipyramidal", "donors": {"H₂O": 7}, "free_energy_kJ_per_mol": 9}]}, "its_clusters_with_outer_waters": [{"hydrogen_bonds_given_to_the_outer_waters": 11, "hydrogen_bonds_taken_from_them": 6, "ωB97M-V_charge_on_them_e": 0.38, "B3LYP-D4_bonds_to_the_centre_Å": {"H₂O": [2.484, 2.65, 2.679, 2.708, 2.711, 2.745]}, "ωB97M-V_chemical_potential_less_that_with_no_outer_waters_kJ_per_mol": 3.3}, {"its_form_in_this_cluster": {"form": "[Pb(H₂O)₅]²⁺", "spin": "singlet", "shape": "square pyramidal", "donors": {"H₂O": 5}}, "hydrogen_bonds_given_to_the_outer_waters": 10, "hydrogen_bonds_taken_from_them": 4, "ωB97M-V_charge_on_them_e": 0.47, "B3LYP-D4_bonds_to_the_centre_Å": {"H₂O": [2.477, 2.546, 2.612, 2.627, 2.678]}, "ωB97M-V_chemical_potential_less_that_with_no_outer_waters_kJ_per_mol": 5.2}]}, {"species": "H₃SiO₄⁻", "spin": "singlet", "the_ligands'_movable_protons_are_on": {"O": 3}, "most_positive_proton": {"on": "O", "ωB97M-V_charge_e": 0.409, "B3LYP-D4_bond_length_Å": 0.968}, "ωB97M-V_most_negative_donor's_charge_e": -1.24, "ωB97M-V_levels_eV": {"highest filled": -9.673, "lowest empty": 0.75}, "ωB97M-V_dipole_D": 2.56, "ωB97M-V_SMD_solvation_energy_kJ_per_mol": -328.1, "CCSD_T1_diagnostic": 0.0133, "B3LYP-D4_zero_point_energy_kJ_per_mol": 118.1, "symmetry_number": 3, "searched": {"relaxations by the learned potential": 176, "constitutions ranked by DFT": 1, "forms that DFT began to relax": 5}, "its_clusters_with_outer_waters": [{"hydrogen_bonds_given_to_the_outer_waters": 3, "hydrogen_bonds_taken_from_them": 6, "ωB97M-V_charge_on_them_e": -0.26, "ωB97M-V_chemical_potential_less_that_with_no_outer_waters_kJ_per_mol": -28.3}, {"hydrogen_bonds_given_to_the_outer_waters": 3, "hydrogen_bonds_taken_from_them": 6, "ωB97M-V_charge_on_them_e": -0.26, "ωB97M-V_chemical_potential_less_that_with_no_outer_waters_kJ_per_mol": -24.0}, {"hydrogen_bonds_given_to_the_outer_waters": 3, "hydrogen_bonds_taken_from_them": 6, "ωB97M-V_charge_on_them_e": -0.25, "ωB97M-V_chemical_potential_less_that_with_no_outer_waters_kJ_per_mol": -29.5}]}, {"species": "[Pb(H₃SiO₄)(H₂O)₃]⁺", "spin": "singlet", "coordination_number": 4, "shape": "distorted seesaw", "bonds_to_the_centre": [{"donor": "O of H₃SiO₄", "B3LYP-D4_lengths_Å": [2.258], "ωB97M-V_bond_orders": [0.49]}, {"donor": "H₂O", "B3LYP-D4_lengths_Å": [2.527, 2.62, 2.621], "ωB97M-V_bond_orders": [0.26, 0.2, 0.21]}], "ωB97M-V_charges_e": {"Pb": 1.35, "H₃SiO₄": -0.6, "H₂O, on average": 0.09}, "the_ligands'_movable_protons_are_on": {"O": 3}, "most_positive_proton": {"on": "O", "ωB97M-V_charge_e": 0.426, "B3LYP-D4_bond_length_Å": 0.969}, "ωB97M-V_levels_eV": {"highest filled": -10.775, "lowest empty": 0.526}, "ωB97M-V_dipole_D": 10.31, "ωB97M-V_SMD_solvation_energy_kJ_per_mol": -372.9, "CCSD_T1_diagnostic": 0.0125, "B3LYP-D4_zero_point_energy_kJ_per_mol": 313.8, "symmetry_number": 1, "searched": {"relaxations by the learned potential": 660, "constitutions ranked by DFT": 68, "forms that DFT began to relax": 14}, "other_forms": [{"form": "[Pb(H₃SiO₄)(H₂O)₄]⁺", "spin": "singlet", "shape": "square pyramidal", "donors": {"O of H₃SiO₄": 1, "H₂O": 4}, "the_ligands'_movable_protons_are_on": {"O": 3}, "free_energy_above_it_with_no_outer_waters_kJ_per_mol": {"ωB97M-V": 9.2, "PBE0-D3(BJ)": 8.7, "r²SCAN-D4": 7.5, "LC-ωPBE-D3(BJ)": 11.5}}, {"form": "[Pb(H₃SiO₄)(H₂O)₂]⁺", "spin": "singlet", "shape": "trigonal pyramidal", "donors": {"O of H₃SiO₄": 1, "H₂O": 2}, "the_ligands'_movable_protons_are_on": {"O": 3}, "free_energy_above_it_with_no_outer_waters_kJ_per_mol": {"ωB97M-V": -3.9, "PBE0-D3(BJ)": -4.7, "r²SCAN-D4": -1.1, "LC-ωPBE-D3(BJ)": -6.1}}], "B3LYP-D4_harmonic_wavenumbers_cm⁻¹": "37 46 63 83 93 105 114 151 158 165 191 200 208 225 246 271 313 323 332 355 372 385 395 406 436 460 522 732 742 773 799 808 863 882 907 1023 1570 1595 1606 3451 3473 3750 3792 3798 3799 3804 3808 3830", "B3LYP-D4_atoms_Å": "Pb 0.000 0.000 0.000; O -1.035 2.006 0.053; Si -0.968 3.180 1.120; O 0.574 3.793 1.121; O -2.092 4.324 0.763; O -1.173 2.659 2.690; O 2.062 1.555 0.446; O 0.080 0.172 2.520; O -2.428 -0.739 0.654; H -2.454 -1.610 1.082; H 1.712 2.427 0.743; H -2.169 5.098 1.341; H -0.433 -0.551 2.918; H 0.835 4.411 1.821; H -2.080 2.527 3.009; H -0.389 1.000 2.781; H -2.796 -0.126 1.312; H 2.598 1.226 1.185", "forms_compared_with_outer_waters": {"about": "Each is from its own search, and as DFT left it. Their free energies are by ωB97M-V and the learned potential's vibrations, and are unsure by about 10 kJ/mol. ", "forms": [{"form": "[Pb(H₃SiO₄)(H₂O)₃]⁺", "spin": "singlet", "shape": "seesaw", "donors": {"O of H₃SiO₄": 1, "H₂O": 3}, "the_ligands'_movable_protons_are_on": {"O": 3}, "free_energy_kJ_per_mol": 0}, {"form": "[Pb(H₃SiO₄)(H₂O)₄]⁺", "spin": "singlet", "shape": "square pyramidal", "donors": {"O of H₃SiO₄": 1, "H₂O": 4}, "the_ligands'_movable_protons_are_on": {"O": 3}, "free_energy_kJ_per_mol": 4}]}, "its_clusters_with_outer_waters": [{"hydrogen_bonds_given_to_the_outer_waters": 7, "hydrogen_bonds_taken_from_them": 5, "ωB97M-V_charge_on_them_e": 0.24, "B3LYP-D4_bonds_to_the_centre_Å": {"O of H₃SiO₄": [2.278], "H₂O": [2.516, 2.575, 2.657]}, "ωB97M-V_chemical_potential_less_that_with_no_outer_waters_kJ_per_mol": -4.8}], "the_first_cluster's_B3LYP-D4_atoms_Å": "Pb 0.000 0.000 0.000; O -0.700 2.150 -0.277; Si -1.011 3.258 0.839; O 0.349 3.502 1.726; O -1.492 4.694 0.209; O -2.177 2.701 1.894; O 1.935 1.288 1.287; O -0.939 0.224 2.323; O -2.471 -0.540 -0.480; H -2.684 -1.424 -0.077; H 1.500 2.142 1.522; H -2.471 4.888 0.158; H -1.460 -0.573 2.608; H 0.304 4.068 2.544; H -2.976 2.289 1.466; H -1.516 1.016 2.393; H -3.092 0.115 -0.077; H 1.985 0.798 2.136; O -1.987 2.352 -2.615; H -2.069 1.436 -2.968; H -1.493 2.249 -1.755; O -1.954 -2.138 3.110; H -2.542 -2.175 3.880; H -1.073 -2.485 3.417; O -4.097 5.161 -0.061; H -4.315 4.399 -0.652; H -4.592 4.997 0.756; O 0.579 -2.844 3.751; H 0.983 -1.945 3.799; H 0.734 -3.241 4.622; O -4.402 2.955 -1.635; H -3.530 2.749 -2.081; H -5.092 2.835 -2.305; O -2.853 -2.953 0.662; H -3.769 -3.263 0.723; H -2.582 -2.753 1.590; O 1.417 -0.194 3.633; H 1.546 0.255 4.483; H 0.520 0.075 3.321; O -4.112 1.414 0.556; H -4.355 1.948 -0.245; H -4.945 1.169 0.985; O -2.565 4.225 4.153; H -2.521 3.618 3.376; H -2.778 3.658 4.909; O -2.255 -0.350 -3.205; H -3.085 -0.589 -3.643; H -2.415 -0.505 -2.242; O -1.035 5.040 -2.578; H -1.333 4.151 -2.852; H -1.122 5.004 -1.602; O 0.054 5.012 3.928; H -0.878 4.760 4.145; H 0.585 4.701 4.677"}], "run_times": ["a search by a learned potential (OrbMol-v2, with a cheap continuum), with single points by B3LYP-D4 in C-PCM water in PySCF, 3 runs (3 to 25 atoms): 18 to 259 s each on 8 vCPUs (AMD EPYC).", "relaxation of the likeliest forms by B3LYP-D4 in C-PCM water, in PySCF, 6 runs (13 to 27 atoms): 160 to 747 s each on 8 vCPUs (AMD EPYC, Intel Xeon).", "a search by a learned potential (OrbMol-v2, with a cheap continuum), with single points and forces by B3LYP-D4 in C-PCM water in PySCF (22 atoms): 365 s on 8 vCPUs (AMD EPYC).", "relaxation of the likeliest forms by B3LYP-D4 in C-PCM water, in PySCF, 2 runs (3 to 8 atoms): 17 to 177 s each on 4 vCPUs (AMD EPYC).", "vibrations by B3LYP-D4 in C-PCM water, in PySCF, 5 runs (3 to 13 atoms): 5 to 364 s each on 4 vCPUs (AMD EPYC, Intel Xeon).", "def2-TZVPD single points in PySCF, in four functionals in SMD water, and in ωB97M-V also in C-PCM and a vacuum, 18 runs (3 to 24 atoms): 11 to 1,263 s each on 4 vCPUs (AMD EPYC, Intel Xeon).", "vibrations by B3LYP-D4 in C-PCM water, in PySCF, 5 runs (15 to 21 atoms): 172 to 485 s each on 16 vCPUs (AMD EPYC, Intel Xeon).", "a search for forms with more bound waters by a learned potential (OrbMol-v2, with a cheap continuum), with single points by B3LYP-D4 in C-PCM water in PySCF, 2 runs (22 to 27 atoms): 85 to 125 s each on 8 vCPUs (AMD EPYC, Intel Xeon).", "a search of outer waters by a learned potential (OrbMol-v2, with a cheap continuum), 12 runs (44 to 60 atoms): 512 to 1,205 s each on 32 vCPUs (AMD EPYC, Intel Xeon).", "relaxation with outer waters by B3LYP-D4 in C-PCM water, in PySCF, 11 runs (44 to 58 atoms): 348 to 1,969 s each on 16 vCPUs (AMD EPYC, Intel Xeon).", "def2-TZVPD single points in PySCF, in three functionals in SMD water, 7 runs (44 to 55 atoms): 546 to 994 s each on 16 vCPUs (AMD EPYC, Intel Xeon).", "def2-TZVPD single points in PySCF, in three functionals in SMD water, 5 runs (54 to 60 atoms): 658 to 1,022 s each on 32 vCPUs (AMD EPYC, Intel Xeon).", "vibrations with outer waters by B3LYP-D4 in C-PCM water, in PySCF, 9 runs (44 to 55 atoms): 1,371 to 2,797 s each on 32 vCPUs (AMD EPYC, Intel Xeon).", "a search by a learned potential (OrbMol-v2, with a cheap continuum), with single points by B3LYP-D4 in C-PCM water in PySCF (24 atoms): 231 s on 16 vCPUs (Intel Xeon).", "a search by a learned potential (OrbMol-v2, with a cheap continuum), with single points and forces by B3LYP-D4 in C-PCM water in PySCF, 2 runs (24 to 27 atoms): 382 to 387 s each on 16 vCPUs (AMD EPYC).", "relaxation with outer waters by B3LYP-D4 in C-PCM water, in PySCF (60 atoms): 1,199 s on 32 vCPUs (AMD EPYC)."]}